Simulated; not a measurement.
{"formula": "BaZr2Bi2", "space_group": "I4/mmm", "property": "electric field gradients and quadrupole couplings", "method": {"name": "r²SCAN+rVV10", "program": "dft", "known_error": "In our tests on 74 crystals, none a known magnet or with a U, 83 quadrupole couplings lay typically 10% from the measured ones, but small ones can be far off, and in four salts with nearly degenerate d orbitals Fe's Mössbauer splittings were mostly 1.6 to 3 times too large."}, "notes": ["The gradients are for atoms at rest. Vzz is the tensor's principal value of largest size. A coupling is the size of eQVzz/h, for the isotope's tabulated quadrupole moment Q (Stone, IAEA, INDC(NDS)-0833, 2021, and for Bi arXiv:2503.19488). The gradients are calculated with harder PAW data than usual, which can change the gradients at elements other than Bi by about a tenth.", "Spin–orbit coupling is left out, which can move the gradients at and beside Bi. In our tests it moved some heavy elements' by next to nothing, and Bi's in Bi₂Se₃ by over half.", "The gradients are those of the magnetic state, whose order, uneven filling of the orbitals or slight distortion can give a site a gradient or an asymmetry that the structure's symmetry forbids. Where it makes a site's atoms differ, the largest is given. An NQR line leaves out the hyperfine field of that order, which would split it."], "caution": "Some of these results are doubtful; see the notes after them.", "values": {"sites": {"Ba": {"Vzz_1e21_V_per_m2": -4.81, "asymmetry": 0.02, "isotope": "137Ba", "quadrupole_coupling_size_MHz": 27.4, "highest_NQR_line_MHz": 13.7}, "Zr": {"Vzz_1e21_V_per_m2": 4.94, "asymmetry": 0.26, "isotope": "91Zr", "quadrupole_coupling_size_MHz": 21.0, "highest_NQR_line_MHz": 6.22}, "Bi": {"Vzz_1e21_V_per_m2": 23.3, "asymmetry": 0.24, "Vzz_axis": "along c", "isotope": "209Bi", "quadrupole_coupling_size_MHz": 238, "highest_NQR_line_MHz": 39.4}}}, "structure": {"cell": {"a": 4.52, "c": 15.284}, "sites": [["Ba", "2a", 0, 0, 0], ["Zr", "4d", 0, 0.5, 0.25], ["Bi", "4e", 0, 0, 0.3811]], "relaxed_in": "r²SCAN+rVV10", "starting_structure": "a calculated one from the Alexandria database"}, "ground_state": {"method": "r²SCAN+rVV10", "program": "dft", "energy_above_hull_meV_per_atom": 105, "magnetic_order": "antiferromagnetic"}, "notes_on_the_results": {"notes": ["By Löwdin's projections, Bi's p orbital along the axis of Vzz holds 1.18 electrons, and the two across it 1.30 each on average. These counts move charge from anions to cations, so they compare only between sites with like neighbours, and to about 0.03 electron. In our tests an imbalance of under 0.2 electron followed the gradient poorly.", "At Ba and Zr, a coarser mesh of k-points may change the gradient by up to a quarter, or by 0.04 × 10²¹ V/m² where it is small.", "The remaining notes are on the crystal's structure and ground state.", "DFT often gives a metal weak moments that the real one lacks, so this one's may not be real.", "In its magnetic order, a distortion strains the crystal by up to 0.7% and shifts atoms by up to 0.05 Å, which is averaged out in the structure that is given."]}, "run_times": {"this_property": ["r²SCAN+rVV10 single point with electric field gradients (10 atoms, 1,536 k-points, spin-polarised, 800 eV cutoff): 3.8 min on 32 vCPUs (AMD EPYC).", "r²SCAN+rVV10 single point with electric field gradients (10 atoms, 756 k-points, spin-polarised, 800 eV cutoff): 4.3 min on 16 vCPUs (AMD EPYC).", "r²SCAN+rVV10 single point (10 atoms, 288 k-points, spin-polarised): 74 s on 16 vCPUs (AMD EPYC).", "Together these used 3.5 vCPU-hours."]}}